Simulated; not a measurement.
{"film": "borophosphosilicate glass with three B and two P to 14 Si", "guest": "Tl", "method": "Plane-wave PAW DFT in our DFT code, at Γ, in fixed periodic cells with one added atom of the guest. Many starts were proposed by a learned potential, and r²SCAN found every structure here, with a cutoff of 330 eV, coarse grids and a held total spin. Energies are single points at those structures, with a free spin and the program's search for lower electronic states, in r²SCAN, r²SCAN+rVV10 and PBEsol at 570 eV, and in HSE06 and DD-PBE0 at 510 eV. (The cutoffs are smooth, and the program's warnings quote their upper ends, 10% higher.) Another method may prefer another site, spin or path than r²SCAN's. DD-PBE0 is PBE0 with 1/ε∞ of exact exchange, here 0.46. A full shell with a wide gap was tested for a magnetic state only in r²SCAN. There is no spin–orbit coupling, and no thermal or zero-point term. A cell's highest filled and lowest empty Kohn–Sham levels are given where they lie at the guest, shifted for its images, which can put them outside the gap.", "cells": "The film is modelled by 5 periodic cells, with no surface, which were chosen from 12 for a low energy and a wide gap. Each was built from chosen groups, with no dangling bond, by Wooten, Winer and Weaire's bond switching on our own rough springs, at a chosen 2.18 g/cm³, so its chemistry is assumed, and a deposited film has more defects. The learned potential PET-MAD-S 1.6 then relaxed each, with or without a brief anneal, and kept whichever of 40 or more local disturbances lowered it, and r²SCAN+rVV10 relaxed it to zero stress. This record uses 2 of them.", "check_against_measurements": "We found no measured energy of solution or charge level to check these against. Ten ions' bonds in silica, two silicate glasses and As₂Se₃ were a mean of 3.7% from those in X-ray absorption, and mostly too long, which missed our mark of 3%. The measured ions have compensating charges nearby, which these lack, and six are in a glass of another composition.", "known_errors": "Cells scatter by a median 0.14 eV, and in 10 trials another seed's first search moved the stablest energy by a mean of 0.15 eV (each about 6% of a typical one), and at worst by 0.65 eV. In cells four times as large, 9 energies at charge +1 moved by a mean of 0.02 eV (about 1%), 16 at +2 by 0.10 eV (2%), and 10 at higher charges by 0.25 eV (5%), and at worst by 0.53 eV. About a tenth of charged sites have a potential that is centred away from the guest, and can be further off. VASP's r²SCAN, at the same structures, differed from 21 energies of solution by a mean of 0.04 eV (1.5%). A search twice as hard found a site over 0.1 eV lower for 16 of 81 charges, and ended that much higher for 3. Real films have rarer and deeper sites, and other defects, than a few small cells do, and their density may differ.", "film_alone": {"atoms_in_a_cell": {"Si": 28, "B": 6, "P": 4, "O": 75}, "density_g_per_cm3": 2.26, "r²SCAN_permittivity_at_Γ_as_a_median_of_three_cells": {"static": 3.95, "optical": 2.19}, "gap_at_Γ_eV": {"r²SCAN": 5.89, "r²SCAN+rVV10": 5.76, "PBEsol": 5.25, "HSE06": 7.01, "DD-PBE0": 9.91}}, "definitions": "An energy of solution is that of moving one atom from its own crystal (hcp Tl, relaxed in each semilocal method on a dense mesh), or from the vacuum, to the lowest site found in a cell. Any electrons go to or from the middle of that method's gap. A real contact sets another Fermi level, and each eV higher adds the charge × 1 eV, so a negative energy needn't mean that the metal dissolves. A charge is the whole cell's, and needn't be the guest's oxidation state. Its images are corrected by Kumagai and Oba's scheme. Charges from 0 to +3 were tried. A learned potential relaxed over 100 starts in a cell, in its voids and its bonds, and at each charge r²SCAN relaxed the lowest few and some others. The guest replaces no atom, so a slow reaction with the film could end lower. A charge has values only if r²SCAN leaves no loose electron, hole or spin in the film in at least half of the cells, though the film's own bonds may take up or give a pair of electrons. A level under 0 or over the gap lies in a band. Two of the film's atoms count as bonded up to 0.33 Å over their covalent radii's sum, unless both are Si, Ge, B or P and they share two or more N, O or C neighbours. A bond is listed as broken or made only if their distance also changes by over 0.5 Å, and a metal's contacts with metals, Si or Ge aren't listed.", "stablest_charge_at_mid-gap": {"r²SCAN": "+1", "r²SCAN+rVV10": "+1", "PBEsol": "+1", "HSE06": "+1", "DD-PBE0": "+1"}, "its_mean_energy_of_solution_eV": {"from_its_crystal": {"r²SCAN": -0.37, "r²SCAN+rVV10": -0.53, "PBEsol": -0.12}, "from_the_free_atom": {"r²SCAN": -2.45, "r²SCAN+rVV10": -2.88, "PBEsol": -2.5, "HSE06": -2.43, "DD-PBE0": -2.81}}, "references'_moments_μB": {"the_free_atom": 1.0}, "mean_charge_levels_over_the_valence_edge_eV": {"r²SCAN": {"+3/+2": -1.47, "+2/+1": -0.93, "+1/0": 5.09}, "r²SCAN+rVV10": {"+3/+2": -1.45, "+2/+1": -0.91, "+1/0": 5.05}, "PBEsol": {"+3/+2": -1.52, "+2/+1": -1.01, "+1/0": 4.81}, "HSE06": {"+3/+2": -0.57, "+2/+1": -0.22, "+1/0": 6.03}, "DD-PBE0": {"+3/+2": 1.17, "+2/+1": 1.49, "+1/0": 7.91}}, "methods_agree_on": {"the_stablest_charge": true, "the_sign_from_its_crystal": true, "the_sign_from_the_free_atom": true}, "by_charge": {"0": {"mean_from_its_crystal_eV": {"r²SCAN": 1.77, "r²SCAN+rVV10": 1.64, "PBEsol": 2.07}, "mean_from_the_free_atom_eV": {"r²SCAN": -0.31, "r²SCAN+rVV10": -0.71, "PBEsol": -0.32, "HSE06": 0.1, "DD-PBE0": 0.14}, "r²SCAN_lowest_sites": {"cell 1": {"from_its_crystal_eV": 1.83, "film's_bonds_changed": "none", "neighbours_Å": "none (the nearest is O at 2.77)", "guest's_Bader_charge_e": 0.17, "cell's_moment_μB": 1.0, "guest's_Hirshfeld_moment_μB": 0.6, "highest_filled_level": {"over_the_film's_valence_edge_eV": 5.35, "share_on_the_guest": 0.55}, "atoms_within_3.6_Å_of_the_guest_xyz": "O 1.88 1.45 -1.42; O -0.51 -0.02 2.94; O -2.94 -0.80 0.07; O -1.73 -1.21 -2.23; O 2.56 1.44 1.00; P 2.35 2.28 -0.32"}}}, "+1": {"mean_from_its_crystal_eV": {"r²SCAN": -0.37, "r²SCAN+rVV10": -0.53, "PBEsol": -0.12}, "mean_from_the_free_atom_eV": {"r²SCAN": -2.45, "r²SCAN+rVV10": -2.88, "PBEsol": -2.5, "HSE06": -2.43, "DD-PBE0": -2.81}, "r²SCAN_lowest_sites": {"cell 1": {"from_its_crystal_eV": -0.4, "charge_correction_in_that_eV": 0.42, "film's_bonds_changed": "none", "neighbours_Å": "O 2.49, O 2.65", "guest's_Bader_charge_e": 0.87, "cell's_moment_μB": 0, "atoms_within_3.6_Å_of_the_guest_xyz": "O 1.31 -2.11 0.17; O 0.35 0.97 -2.45; O -1.05 -1.84 -1.79; O 1.38 1.82 1.90; O -1.01 2.45 1.35; O -2.00 -2.48 0.60; Si 0.47 3.07 1.47; Si -1.56 -3.07 -0.84"}, "cell 2": {"charge_correction_in_that_eV": 0.4, "film's_bonds_changed": "none", "neighbours_Å": "O 2.60, O 2.65", "guest's_Bader_charge_e": 0.85, "cell's_moment_μB": 0, "highest_filled_level": {"over_the_film's_valence_edge_eV": -0.81, "share_on_the_guest": 0.35}, "atoms_within_3.6_Å_of_the_guest_xyz": "O -1.36 -0.86 -2.05; O -0.95 2.29 -0.94; O -0.26 -1.30 2.50; O 0.64 1.27 -2.56; O -2.92 -0.65 0.58; O -1.38 1.06 2.68; P -0.24 2.52 -2.20; O -1.81 -2.99 0.28"}}}, "+2": {"mean_from_its_crystal_eV": {"r²SCAN": 3.5, "r²SCAN+rVV10": 3.26, "PBEsol": 3.52}, "mean_from_the_free_atom_eV": {"r²SCAN": 1.42, "r²SCAN+rVV10": 0.91, "PBEsol": 1.13, "HSE06": 1.29, "DD-PBE0": 0.65}, "r²SCAN_lowest_sites": {"cell 1": {"from_its_crystal_eV": 3.48, "charge_correction_in_that_eV": 1.61, "film's_bonds_changed": "none", "neighbours_Å": "O 2.25, O 2.33", "guest's_Bader_charge_e": 1.3, "cell's_moment_μB": 0.96, "guest's_Hirshfeld_moment_μB": 0.44, "lowest_empty_level": {"over_the_film's_valence_edge_eV": -1.25, "share_on_the_guest": 0.44}, "atoms_within_3.6_Å_of_the_guest_xyz": "O 0.59 -2.07 0.67; O -0.38 0.91 -2.11; O 0.56 1.65 2.19; O 2.77 0.60 -0.50; O -1.83 -1.78 -1.36; O -1.83 2.19 1.60; O 0.38 -2.23 -2.61; Si -0.41 2.91 1.84; P 0.32 -3.54 0.55"}, "cell 2": {"charge_correction_in_that_eV": 1.62, "film's_bonds_changed": "none", "neighbours_Å": "O 2.31, O 2.32, O 2.46", "guest's_Bader_charge_e": 1.29, "cell's_moment_μB": 1.0, "guest's_Hirshfeld_moment_μB": 0.5, "lowest_empty_level": {"over_the_film's_valence_edge_eV": -1.11, "share_on_the_guest": 0.48}, "atoms_within_3.6_Å_of_the_guest_xyz": "O -0.34 2.13 -0.83; O -0.73 -0.83 -2.04; O -2.31 -0.61 0.60; O 0.40 -1.17 2.48; O -0.79 1.11 2.65; O 1.29 1.26 -2.46; O -1.21 -2.93 0.32; P 0.39 2.48 -2.11; Si -2.66 -2.20 0.26; Si -0.68 -0.34 3.38; P -0.05 -1.67 -3.08"}}}, "+3": {"mean_from_its_crystal_eV": {"r²SCAN": 7.92, "r²SCAN+rVV10": 7.6, "PBEsol": 7.66}, "mean_from_the_free_atom_eV": {"r²SCAN": 5.84, "r²SCAN+rVV10": 5.24, "PBEsol": 5.28, "HSE06": 5.36, "DD-PBE0": 4.43}, "r²SCAN_lowest_sites": {"cell 1": {"from_its_crystal_eV": 7.77, "charge_correction_in_that_eV": 3.44, "film's_bonds_changed": {"broken": {"Si–O": 1}, "made": {"Si–O": 1}}, "neighbours_Å": "O 2.07, O 2.24, O 2.27, O 2.34, O 2.50, O 2.59", "guest's_Bader_charge_e": 1.83, "cell's_moment_μB": 0, "lowest_empty_level": {"over_the_film's_valence_edge_eV": -0.83, "share_on_the_guest": 0.43}, "atoms_within_3.6_Å_of_the_guest_xyz": "O -1.51 1.35 -0.40; O -0.16 -1.48 1.67; O 1.93 0.76 0.91; O -0.27 -1.97 -1.24; O 1.08 0.48 -2.20; O 2.00 -1.63 -0.18; O -2.54 -1.62 0.04; Si 2.89 -0.65 0.80; Si 1.31 -2.40 -1.45; Si -1.95 -1.98 -1.43; O 0.91 3.08 0.19; O -2.18 -0.77 -2.45; P -1.83 2.50 -1.37; Si 2.20 2.46 0.95; P -0.36 -2.95 1.98"}, "cell 2": {"charge_correction_in_that_eV": 3.35, "film's_bonds_changed": {"broken": {"Si–O": 2}, "made": {"Si–O": 2}}, "neighbours_Å": "O 2.00, O 2.02, O 2.61, O 2.64, O 2.66", "guest's_Bader_charge_e": 1.72, "cell's_moment_μB": 0, "lowest_empty_level": {"over_the_film's_valence_edge_eV": -0.63, "share_on_the_guest": 0.41}, "atoms_within_3.6_Å_of_the_guest_xyz": "O 0.22 0.62 -1.88; O -0.32 -1.19 1.60; O 0.23 -1.91 -1.77; O 2.13 1.44 0.61; O -0.03 2.66 0.02; O -2.21 1.61 -0.73; Si 0.43 -0.68 -2.87; O 3.01 -0.83 -0.20; Si 1.63 2.85 -0.05; Si 3.12 0.20 1.05; O 2.32 -0.42 2.30; P -1.31 -1.37 2.76; B -0.47 -3.05 -1.47; Si -1.39 3.05 -0.79"}}}}, "run_times": ["the guest's starting places, by geometry alone, 2 runs: 12 to 15 s each on 4 vCPUs (AMD EPYC 9755).", "relaxations with a learned potential, and not DFT, 16 runs (114 atoms): 6 to 31 s each on one shared H100.", "relaxations at each charge, in r²SCAN at the searches' cutoff, in our DFT code, 2 runs (114 atoms): 139 to 145 s each on one H100.", "single points in r²SCAN, then r²SCAN+rVV10, then PBEsol, with the search for lower states, in our DFT code, 10 runs (113 to 114 atoms): 68 to 586 s each on 8 vCPUs (AMD EPYC, AMD EPYC 9755, Intel Xeon).", "single points in HSE06, then DD-PBE0, with the search for lower states, in our DFT code, 2 runs (113 atoms): 15 to 17 s each on one H200.", "single points in HSE06, then DD-PBE0, with the search for lower states, in our DFT code, 8 runs (114 atoms): 16 to 37 s each on one H100.", "relaxations of the film with the guest taken out, in r²SCAN at the searches' cutoff, in our DFT code, 2 runs (113 atoms): 437 to 802 s each on 4 vCPUs (AMD EPYC 9755).", "single points in r²SCAN, with the search for lower states, in our DFT code, 2 runs (113 atoms): 128 to 211 s each on 8 vCPUs (AMD EPYC 9755).", "relaxations at each charge, in r²SCAN at the searches' cutoff, in our DFT code (114 atoms): 507 s on 4 vCPUs (AMD EPYC 9755).", "the free atom in r²SCAN, in our DFT code (1 atoms): 1,729 s on 8 vCPUs (Intel Xeon).", "the free atom in r²SCAN+rVV10, in our DFT code (1 atoms): 663 s on 8 vCPUs (AMD EPYC).", "the free atom in PBEsol, in our DFT code (1 atoms): 1,357 s on 8 vCPUs (Intel Xeon).", "the free atom in HSE06, in our DFT code (1 atoms): 475 s on 8 vCPUs (Intel Xeon).", "the free atom in DD-PBE0, in our DFT code (1 atoms): 549 s on 8 vCPUs (AMD EPYC 9755).", "the guest's own crystal, relaxed in r²SCAN, in our DFT code (2 atoms): 27 s on 8 vCPUs (AMD EPYC).", "the guest's own crystal, relaxed in r²SCAN+rVV10, in our DFT code (2 atoms): 35 s on 8 vCPUs (Intel Xeon).", "the guest's own crystal, relaxed in PBEsol, in our DFT code (2 atoms): 21 s on 8 vCPUs (Intel Xeon)."]}